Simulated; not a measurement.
{"material": "Mg₂Er on 4H-SiC(000-1)", "family": "contacts to silicon carbide", "design": {"semiconductor": "4H-SiC", "face": "(000-1)", "contact": "Mg2Er"}, "name": "Mg₂Er on 4H-SiC(000-1)", "semiconductor": "4H-SiC", "semiconductor_face": "(000-1)", "contact": "Mg2Er", "contact_structure": "relaxed from COD 1524755", "contact_space_group": "P6_3/mmc", "spin": "none, so any magnetic order is left out", "terminating_element": null, "segregated_element": null, "method": "Periodic cells of alternating semiconductor and contact, each with two interfaces and its own orientation of the contact, which takes the strain. The learned potential PET-MAD chose each cell's endings and arrangement. Our DFT code then relaxed all but the semiconductor's middle in r²SCAN (PAW, 480 eV). A barrier joins r²SCAN's Fermi level to the bulk's HSE06 band edges through the electrostatic potential in that middle, with spin–orbit coupling in the valence edge. It is the named face's, and the interface energy is the mean of that face's and the opposite one's. The interface energy is against the bulk semiconductor and the strained contact, whose strain energy is the learned potential's, at the chemical potentials given, which are in the middle of any range that is left free, and against the pure element for any added atoms. That with no reservoir has each cell at the potentials that favour it least, of those that the two crystals allow. A relaxation has settled once its forces are under 0.12 eV/Å and the next step promises under 0.03 eV, or once they are under 0.35 eV/Å and two steps have gained under 0.03 eV.", "check_against_measurements": {"summary": "This method failed its comparison with measurements on such contacts. Against 8 published barriers of cleanly laid or reacted contacts on bare 6H-SiC, it was 0.39 eV off (root mean square), and 0.18 eV too high on average. Seven more, on oxygen-covered 3C-SiC, were 0.71 eV too low. Over all 15, the difference between two contacts was 0.51 eV off, which is worse than the 0.41 eV of predicting none, and had the right sign in only 12 of 23 pairs that differ by 0.2 eV or more. Most compounds, and interface energies, are unchecked. The calculated gaps are 0.11 to 0.14 eV under the measured ones in Hara's thesis (Kyoto University). So these values are this method's, and aren't known to be a real contact's.", "properties": {}}, "known_limit": "Where our DFT code holds a lanthanide's 4f shell in the core, it uses pslibrary's PAW files with an added f projector. That projector was set by agreement with VASP, so a repeat in VASP isn't wholly independent.", "notes": ["with one cell, the barrier is that of the arrangement found, and another search could give a different one", "on this polar face the barrier is rough, as the potential's slope in the semiconductor's middle is followed in a straight line to the face", "the 4f electrons of Er are held in the core, as for a trivalent atom", "every interface is clean and at 0 K; the search lets the outer 3 to 4 Å of each crystal mix, which for a reactive metal can take up most or all of the contact, as that may be only 11 Å thick", "the search is short and can miss the lowest arrangement, and the barriers have no image lowering or band bending", "the k-mesh is shifted to leave out the zone's centre, so states at a band's very edge aren't sampled; a negative barrier means that the Fermi level lies in the band, and its size is rough", "VASP supplied the band edges' small steps from the k-mesh to the true extrema, and the spin–orbit shift", "the learned potential was given Y in place of Er", "the search could add or remove outer atoms, so the element that meets the contact needn't be the one that usually ends this face"], "electron_barrier_eV": 1.53, "hole_barrier_eV": 1.61, "hse06_band_gap_eV": 3.14, "interface_energy_J_per_m2": 1.03, "interface_energy_with_no_reservoir_J_per_m2": 1.25, "values_are": "means over the cells", "cells_without_a_result": 0, "barrier_standard_error_eV": 0.27, "barrier_standard_error_is": "from the 0.27 eV by which such a contact's cells usually scatter", "chemical_potentials_against_the_elements_eV": {"Si": -0.36, "C": -0.36, "Mg": -0.06, "Er": -0.13}, "cells": [{"contact_face": "(0001)", "contact_strains_percent": [2.5, 2.5], "area_angstrom2": 32.8, "formula": "C32Er8Mg13Si34", "electron_barrier_eV": 1.53, "hole_barrier_eV": 1.61, "interface_energy_J_per_m2": 1.03, "rough_electron_barrier_at_the_opposite_face_eV": 2.13, "k_mesh": [6, 6, 1], "largest_force_eV_per_angstrom": 0.055, "relaxation_settled": true, "thickest_mixed_layer_angstrom": 0.0, "contact_atoms": 21, "contact_atoms_over_3.6_angstrom_from_the_semiconductors": 15, "structure_from_the_learned_potential": {"lattice_angstrom": [[6.152, 0.0, 0.0], [3.076, 5.327, 0.0], [-0.001, -0.013, 38.56]], "species": ["Mg", "Mg", "Mg", "Er", "Mg", "Er", "Si", "Si", "Si", "C", "C", "C", "C", "Si", "Si", "Si", "Si", "C", "C", "C", "C", "Si", "Si", "Si", "Si", "C", "C", "C", "C", "Si", "Si", "Si", "Si", "C", "C", "C", "C", "Si", "Si", "Si", "Si", "C", "C", "C", "C", "Si", "Si", "Si", "Si", "C", "C", "C", "C", "Si", "Si", "Si", "Si", "C", "C", "C", "C", "Si", "Si", "Si", "Si", "C", "C", "C", "C", "Si", "Si", "Si", "Er", "Mg", "Er", "Mg", "Mg", "Mg", "Er", "Mg", "Er", "Mg", "Mg", "Mg", "Er", "Mg", "Er"], "cartesian_positions_angstrom": [[3.131, 3.53, -14.872], [6.105, 3.529, -14.877], [4.619, 0.953, -14.876], [1.543, 0.892, -12.843], [7.689, 4.446, -12.529], [4.614, 2.67, -11.22], [6.184, 5.313, -10.288], [7.693, 2.702, -10.29], [9.198, 5.315, -10.289], [1.54, 0.891, -9.793], [6.174, 3.566, -9.742], [4.614, 0.871, -9.743], [3.058, 3.568, -9.741], [6.148, 3.552, -7.893], [4.613, 0.896, -7.893], [3.08, 3.552, -7.892], [1.539, 0.891, -7.851], [3.077, 1.779, -7.25], [6.15, 1.779, -7.252], [4.614, 4.442, -7.252], [7.689, 4.443, -7.232], [3.077, 1.779, -5.355], [4.614, 4.44, -5.357], [6.15, 1.779, -5.356], [7.689, 4.442, -5.358], [4.614, 0.89, -4.718], [6.15, 3.553, -4.717], [1.537, 0.889, -4.721], [3.076, 3.554, -4.718], [4.614, 0.888, -2.832], [6.152, 3.552, -2.832], [1.538, 0.888, -2.832], [3.076, 3.552, -2.832], [0.0, 0.0, -2.209], [7.69, 2.664, -2.209], [6.152, 5.327, -2.209], [4.614, 2.664, -2.209], [0.0, 0.0, -0.315], [7.69, 2.664, -0.315], [6.152, 5.327, -0.315], [4.614, 2.664, -0.315], [4.614, 0.888, 0.315], [6.152, 3.552, 0.315], [1.538, 0.888, 0.315], [3.076, 3.552, 0.315], [4.614, 0.888, 2.203], [6.152, 3.552, 2.203], [1.538, 0.888, 2.203], [3.076, 3.552, 2.203], [3.076, 1.776, 2.826], [4.614, 4.44, 2.826], [6.152, 1.776, 2.826], [7.69, 4.44, 2.826], [3.083, 1.78, 4.718], [4.614, 4.43, 4.718], [6.144, 1.779, 4.718], [7.689, 4.439, 4.735], [4.613, 0.89, 5.368], [6.149, 3.549, 5.368], [1.538, 0.886, 5.317], [3.078, 3.549, 5.367], [1.537, 0.886, 7.175], [6.114, 3.527, 7.275], [4.613, 0.93, 7.275], [3.114, 3.527, 7.274], [0.009, 0.003, 7.832], [3.065, 0.003, 7.833], [1.538, 2.65, 7.833], [4.613, 2.661, 7.939], [0.231, 0.133, 9.691], [1.541, 2.39, 9.692], [2.847, 0.131, 9.693], [4.617, 2.66, 10.436], [7.695, 4.44, 11.482], [1.539, 0.881, 12.148], [3.117, 3.524, 13.929], [6.112, 3.524, 13.928], [4.616, 0.929, 13.929], [1.538, 0.885, 15.758], [7.694, 4.436, 16.396], [4.617, 2.659, 16.999], [1.545, 2.615, 18.838], [3.042, 0.019, 18.84], [0.043, 0.018, 18.839], [4.619, 2.657, 20.655], [7.697, 4.435, 21.265], [1.542, 0.883, 21.94]]}, "structure_relaxed_in_r2scan": {"lattice_angstrom": [[6.152, 0.0, 0.0], [3.076, 5.327, 0.0], [-0.002, -0.01, 38.392]], "species": ["Mg", "Mg", "Mg", "Er", "Mg", "Er", "Si", "Si", "Si", "C", "C", "C", "C", "Si", "Si", "Si", "Si", "C", "C", "C", "C", "Si", "Si", "Si", "Si", "C", "C", "C", "C", "Si", "Si", "Si", "Si", "C", "C", "C", "C", "Si", "Si", "Si", "Si", "C", "C", "C", "C", "Si", "Si", "Si", "Si", "C", "C", "C", "C", "Si", "Si", "Si", "Si", "C", "C", "C", "C", "Si", "Si", "Si", "Si", "C", "C", "C", "C", "Si", "Si", "Si", "Er", "Mg", "Er", "Mg", "Mg", "Mg", "Er", "Mg", "Er", "Mg", "Mg", "Mg", "Er", "Mg", "Er"], "cartesian_positions_angstrom": [[3.138, 3.532, -14.834], [6.111, 3.531, -14.851], [4.626, 0.955, -14.834], [1.539, 0.89, -12.723], [7.685, 4.439, -12.493], [4.615, 2.665, -11.14], [6.175, 5.314, -10.323], [7.689, 2.692, -10.324], [9.203, 5.314, -10.327], [1.538, 0.889, -9.798], [6.175, 3.566, -9.735], [4.614, 0.863, -9.737], [3.053, 3.566, -9.738], [6.15, 3.552, -7.88], [4.614, 0.89, -7.882], [3.077, 3.552, -7.882], [1.538, 0.889, -7.86], [3.074, 1.776, -7.252], [6.153, 1.776, -7.252], [4.614, 4.442, -7.252], [7.69, 4.44, -7.23], [3.076, 1.776, -5.355], [4.614, 4.44, -5.354], [6.152, 1.776, -5.354], [7.69, 4.44, -5.354], [4.614, 0.89, -4.718], [6.151, 3.552, -4.718], [1.538, 0.889, -4.719], [3.077, 3.551, -4.718], [4.614, 0.888, -2.832], [6.152, 3.552, -2.832], [1.538, 0.888, -2.832], [3.076, 3.552, -2.832], [0.0, 0.0, -2.209], [7.69, 2.664, -2.209], [6.152, 5.327, -2.209], [4.614, 2.664, -2.209], [0.0, 0.0, -0.315], [7.69, 2.664, -0.315], [6.152, 5.327, -0.315], [4.614, 2.664, -0.315], [4.614, 0.888, 0.315], [6.152, 3.552, 0.315], [1.538, 0.888, 0.315], [3.076, 3.552, 0.315], [4.614, 0.888, 2.203], [6.152, 3.552, 2.203], [1.538, 0.888, 2.203], [3.076, 3.552, 2.203], [3.076, 1.776, 2.826], [4.614, 4.44, 2.826], [6.152, 1.776, 2.826], [7.69, 4.44, 2.826], [3.084, 1.78, 4.717], [4.614, 4.43, 4.717], [6.144, 1.78, 4.717], [7.69, 4.439, 4.735], [4.614, 0.89, 5.37], [6.15, 3.55, 5.37], [1.538, 0.888, 5.315], [3.078, 3.55, 5.37], [1.538, 0.888, 7.166], [6.113, 3.529, 7.277], [4.613, 0.934, 7.277], [3.116, 3.528, 7.277], [0.014, 0.008, 7.838], [3.06, 0.009, 7.839], [1.538, 2.645, 7.839], [4.614, 2.664, 7.956], [0.23, 0.132, 9.689], [1.53, 2.396, 9.69], [2.841, 0.125, 9.69], [4.623, 2.668, 10.44], [7.679, 4.432, 11.481], [1.546, 0.89, 12.081], [3.126, 3.516, 13.881], [6.097, 3.517, 13.885], [4.61, 0.945, 13.882], [1.531, 0.88, 15.692], [7.69, 4.435, 16.311], [4.611, 2.658, 16.934], [1.554, 2.61, 18.733], [3.042, 0.033, 18.734], [0.052, 0.025, 18.733], [4.62, 2.662, 20.541], [7.699, 4.439, 21.144], [1.552, 0.89, 21.829]]}}], "notes_on_the_results": {"notes": ["the search could add or remove atoms at the chemical potentials given, as if from a reservoir, and the interface energy includes what that gained; had the two crystals been their only source, with pure elements left over, the same cells would give 1.25 J/m², or less if those elements reacted in turn"]}, "run_times": ["structure search with the learned potential PET-MAD (87 atoms): 379 s on 16 vCPUs (AMD EPYC).", "r²SCAN relaxation in our DFT code (87 atoms): 134 s on 16 vCPUs (Intel Xeon).", "r²SCAN single point in our DFT code (87 atoms): 134 s on 16 vCPUs (AMD EPYC)."]}